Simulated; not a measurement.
{"film": "CoSi2", "face": "CoSi₂(110)", "precursor": "Co(acac)2", "co_reactants": ["SiCl4", "H2"], "abbreviations": {"Hacac": "acetylacetone (enol), C5H8O2", "acac": "acetylacetonate, C5H7O2"}, "about": "A calculated cycle of thermal atomic layer deposition (ALD), in growth on one face of the film itself, so it says nothing of nucleation on another material. Its values are calculated, and use a measurement only where they say so. The precursor and the process may never have been tried, and volatility wasn't calculated. * marks an adsorbed species, (g) a gas and (s) a solid. Formulas show which atoms are joined, and no multiple bonds.", "caveat": "In rev-vdW-DF2's tests of this slab with Cl, CO and an adatom, a finer k-mesh than the energies' moved an energy of adsorption by up to 0.03 eV (1.8%), a wider cell (where the site was the same) by 0.02 eV (1.3%), and more held layers by 0.03 eV (1.8%), where the percentages are of those energies' mean size.", "series": ["Thermal ALD on CoSi₂(110) with SiCl4 and then H2, in which the metal's precursor changes", "Thermal ALD on CoSi₂(110) from Co(acac)2, in which the co-reactant changes", "Thermal ALD from Co(acac)2 and SiCl4 and then H2, in which the film or its face changes"], "conditions": "Co(acac)2 at 10 Pa for 2 s, then SiCl4 at 100 Pa for 10 s, then H2 at 100 Pa for 10 s, each followed by 5 s in vacuum.", "method": {"slab": "The slab was cut from the crystal at rev-vdW-DF2's lattice (a = 5.349 Å), and is 7.6 Å thick, with its lowest 60% of atoms held and Co and Si outermost. In rev-vdW-DF2 its surface energy is 16% above that of the lowest face that was tried, (111), at chemical potentials midway between those of the film's equilibria with its two neighbouring solids.", "dft": "Plane-wave PAW DFT in our DFT code. Each adsorbed fragment and each step was calculated alone on a slab about 11 to 14 Å wide. Learned potentials proposed poses and paths, and rev-vdW-DF2 gave the structures and the adsorbates' harmonic vibrations. r²SCAN+rVV10, optB88-vdW and RPBE are single points on those. optB88-vdW is close kin to rev-vdW-DF2, so their agreement shows little. RPBE has no dispersion, and can leave a molecule unbound on those structures, which acts as a false barrier to its landing, so its kinetics means little for bulky precursors.", "network": "The steps were listed by rule: the loss of each ligand, the scissions of small fragments, chosen transfers of H and of ligands, and the ways to volatile products. A step outside that list may be faster. A metal complex or silane that any of our cycles doses is taken only in the pose in which it lands, even where a step makes it on the face. Some have a form that is lower by 0.2 to about 2 eV, so such a step can be far too slow. A larger ligand breaks down only by the one or two routes that a rough search with the learned potential PET-MAD found easiest, and takes H in one order. That choice matters: for one Ru precursor, adding other cycles' carbon fragments cut the growth 7 to 600 times, and the precursor's own deposition thousands of times.", "rates": "Harmonic transition-state theory, on the adsorbates' own modes less a saddle's lowest, with those under 50 cm⁻¹ raised to that, and ideal gases with their full entropy. There's no tunnelling, and equivalent paths count once. Diffusion and a molecule's landing in its adsorbed state are assumed to have no barrier. An atom joins or leaves a solid, with no barrier, as a bare adatom. On a flat face a lone one usually lies well above the solid, so the last ligand may leave more easily at a real step or island. A metal atom can also do so with one of the face's O, as at a kink, and in a further run with one halogen. Either can give etching, which may or may not be real. Where DFT's layers of a compound film's own elements, or of Al or Zn, gather into islands, atoms also pass straight between those and the solids, which can speed etching as well as growth, though a step's values are a lone adatom's. Other atoms first have to leave theirs.", "simulation": "Our own mean-field rate equations, with 15 sites a nm² and nothing fitted to measurements, ran from the clean face for up to 100 cycles. Residues can go on building up for thousands, so even a growth that isn't marked as still changing may later fall, or stop. By-products never return, one with a metal, Si or B but no C or H leaves no faster than its vapour pressure in that functional allows (where it isn't also a reactant, and the calculated solids and 100 Pa of O2 can make it up; RPBE's is often many powers of ten above the others', and can give false etching), and the face keeps its structure. In a cycle, residues stay on top and block the face, and a solid that their chemical potentials favour is only noted. The precursor was also run by itself, on the steps that all its cycles on this face share, and once more with its metal's carbides, nitrides, oxides and phosphides free to grow and one atomic layer of the film within reach. Any carbon of its own can also become graphite, with no barrier, in a third such run, and in no other. In those three its own O, and its N except on a nitride, are crowded as its other fragments are. No other solid has a surface of its own, so the model can miss the growth of an oxide that ends a real window. The cycles ended sooner only where they repeated exactly, or were very slow to integrate. Any others are marked as still changing if their deposit varied by over 5% plus 0.005 atoms a nm² in the last 30, unless they swing. A swing's mean can depend on the time steps. The metal and each calculated compound of the film's two elements can grow, with no barrier to nucleation or to mixing, though a bare metal atom reaches a compound only through its pure solid, and one atomic layer of the earlier film can react in each cycle, or in the whole of a reactant's run by itself. Many windows rest on that depth. Si or B that nothing takes up stays adsorbed, so its dose limits itself by assumption. Bare foreign adatoms that are under 1e-20 a site name no solid, unless the face also holds islands of them, or bare carbon chains.", "crowding": "A fragment's binding weakens as in DFT's layers of it, or of one with the same two or more atoms other than H, and steeply beyond the densest, which a small cell can make too sharp for a large ligand. Any other, and NH3, is raised by the layer's spreading pressure times its van der Waals footprint, and if it's volatile by at most its binding. Any attraction in DFT's layers is left out, unless single atoms gather into islands. A gas with a calculated vapour pressure counts as volatile above 1e-4 Pa, a sharp switch that can itself start or stop the growth. Only this cycle's own layers lend their curves, so another cycle on this face may crowd the same fragment differently. A molecule that may lie on top of the layer takes almost no room, so one that evaporates slowly can pile up past a layer. A metal complex's saddle is raised as its reactants are, and any other by the mean of its two sides. There are no hydrogen bonds between unlike species, so NH3 and H2O are hindered too much. In 5678 of our rev-vdW-DF2 calculations of a fragment or a saddle in a layer of another, made after this rule was chosen, the mean rise was 0.52 eV, and 0.80 eV by this rule, whose mean error was 0.50 eV (77% of the rises' mean size). 40% of those layers were of O, CO, Cl or F, and 75% on pure metals. A full layer can jam, since a step's products need their whole size in it, which can give a false lack of growth. Growth can be very sensitive to those sizes: making one residue 7% smaller cut one cycle's a hundredfold, and giving fragments that differ only in H their own sizes, in place of one, moved some onsets by over 200 K, in several functionals alike. The model also assumes that H crowds only H, that bare metal atoms crowd only each other, that a co-reactant's own O, N, halogen, Si, B, Al or Zn species crowd only each other (but for O beside a halide or oxide precursor), and that all the rest crowd each other. In DFT's layers those groups do crowd each other. The assumption stands in for a real layer's defects and for reactions on top of it, so the groups' amounts can add up to more than a real face holds. One further run has a single group. Where a layer was calculated in two cells, and its lone fragment binds more strongly in the wider one than in the narrower, that gain is left out, as is any smaller repulsion."}, "checks_against_measurements": ["This model missed our pass mark against published processes (70% of each outcome right, and temperatures within 50 K, better than guessing their median and 75% in order). So did an earlier version, whose cases guided its changes. It ran at its own doses, on flat faces, and is fitted to no case, but wasn't built blind to any. Growth counted, self-limited or not, at any temperature that the paper tried, unless one foreign solid stayed favoured. The figures are rev-vdW-DF2's. Its new cases are too few for a pass. Of 6 processes that grew the metal, it grew it in 3, but all of those are just old cases with one more dose. In 6 that grew an oxide or a nitride, it grew no metal, but nothing else either. For 7 precursors, its temperatures of decomposition were a mean 219 K from the published ones (42% of the absolute temperature; +162 K with its sign), or 120 K (23%; +40 K) if their carbon can become graphite, against 85 K for guessing their median. Many of the published ones are only upper bounds, and one is disputed. On the old cases, which are no test of the changes, it grew the metal in 19 of the 24 that did (RPBE in 4, and rev-vdW-DF2 in 2 if every adsorbate crowds every other), and wrongly in 3 of the 11 that didn't. It was off by 78 K (16%; +58 K) in 18 lowest reported temperatures of growth, against 47 K for guessing, and by 267 K (50%; +255 K) in 8 of decomposition, or 126 K (24%; +37 K) with graphite, against 86 K. Temperatures outside 50 to 650 °C count as those ends, and without graphite 9 of the 15 precursors didn't decompose below 650 °C. Most of the processes that grew the metal burn the ligands of Ru, Rh or Ir, and none confirms the model's growth from a chloride, or of a silicide or an aluminide.", "The model also missed our pass mark on published processes for Co, Cu, Ni, Pt, W and four nitrides, with no silicide or aluminide among them. They were listed beforehand, but the model was then changed after runs on closely related cycles, and a few weren't calculated. In rev-vdW-DF2 it grew the metal in 13 of 15 that did (7 if every adsorbate crowds every other, and 4 in RPBE), though two of those were only a Cu precursor's own decomposition. The count stayed at 13 until more of nitrogen's steps were added, which made it 14, but that came after these results had been seen, so the gain is no test. It grew the metal in just 2 of 12 more that had been set aside as poorer tests. It grew a conducting nitride in 2 of 10 that did, and only from 450 °C. Of 28 that gave an oxide, another nitride or nothing, it wrongly grew the conductor in 11 (4 with that crowding), and nothing in 14. With O₂ or O₃ as the only co-reactant, all 12 processes of Co, Cu, Ni and W really gave oxides, but it gave the metal in 7. It was off by a mean 122 K (23% of the absolute temperature; +89 K with its sign) in 11 lowest reported temperatures of growth, most of all on the nitrides, against 79 K for guessing their median. In 11 temperatures of decomposition, many only bounds and none on Cu or Ni, it was off by 264 K (51%; +264 K), or 135 K (26%; +84 K) with graphite, against 66 K. Those figures count as 650 °C the 2 that didn't grow below that, and the 7 that didn't decompose (1 with graphite).", "Against the tabulated enthalpies of 26 whole reactions of 12 precursors (halides, carbonyls and RuO₄), for each molecule of precursor, the mean absolute error was 1.57 eV (47% of the mean size) in rev-vdW-DF2, 1.59 (47%) in r²SCAN+rVV10, 1.94 (57%) in optB88-vdW and 1.76 (52%) in RPBE. Every one was too far uphill in every method, so the methods' spread doesn't show this error. VASP repeated three of them in all but RPBE, and was a further 0.05 to 0.36 eV uphill (2% to 13% of the error). In rev-vdW-DF2, 93 differences between them of over 0.3 eV (5.1 on average) were 15% off, and 95% had the right sign. So rev-vdW-DF2 missed our pass mark (0.5 eV and 15%). For 3 that burn two precursors' ligands, the mean absolute error was 5.53 eV (8.9% of the mean size) in rev-vdW-DF2, 4.46 (7.1%) in r²SCAN+rVV10, 5.67 (9.1%) in optB88-vdW and 4.88 (7.8%) in RPBE. So rev-vdW-DF2 missed our pass mark (the same).", "Against 15 barriers of small molecules on Ru, Rh, Ir and NiAl, derived from measurements (three are those of functionals that match molecular beams, one of them RPBE), the mean absolute error was 0.41 eV (46% of the mean size) in rev-vdW-DF2, 0.50 (55%) in r²SCAN+rVV10, 0.35 (39%) in optB88-vdW and 0.16 (18%) in RPBE. On average rev-vdW-DF2 put the 7 from the gas 0.56 eV (77%) too low, the 5 splittings on the surface 0.29 eV (31%) too low and the 3 recombinations 0.28 eV (22%) too high. In rev-vdW-DF2, 29 differences between them of over 0.2 eV (0.87 on average) were 58% off, and 86% had the right sign. So rev-vdW-DF2 missed our pass mark (0.2 eV and 25%, with differences under 50% off and 85% right in sign). RPBE met it. Trends between faces are barely tested. No measured case had a halogen, a precursor or a large ligand, or was on Mo or a silicide.", "Against 9 binding energies of H, O and small molecules on Ru, Rh and Ir, derived from measurements, the mean absolute error was 0.33 eV (29% of the mean size) in rev-vdW-DF2, 0.49 (43%) in r²SCAN+rVV10, 0.33 (29%) in optB88-vdW and 0.29 (25%) in RPBE. In rev-vdW-DF2, all of them were too strong. RPBE's error is mostly that of NH₃ and two alkanes, which it binds too weakly or not at all. In rev-vdW-DF2, 7 differences between them of over 0.2 eV (0.61 on average) were 25% off, and 100% had the right sign. So rev-vdW-DF2 missed our pass mark (0.2 eV and 25%, with differences under 50% off and 85% right in sign). Trends between faces are barely tested. No measured case had a halogen, a precursor or a large ligand, or was on Mo or a compound."], "this_network": {"fragments": 99, "steps": {"with a saddle": 132, "with no saddle on their lowest proposed path": 1, "with an estimated top": 3, "dropped, since a fragment of theirs falls apart by itself": 2}, "layers": 17}, "how_steps_are_given": "Each functional's list is the reaction energy and the barrier (electronic, in eV), and log10 of the rate constant per second at 200, 300 and 400 °C. All are for the bare face, and count from reactants that lie apart, so crowding changes them. A rate is the constant times each reactant's coverage, and a landing's is for one site at its dose's pressure. The bonds and the prefactor are rev-vdW-DF2's, and the prefactor goes with the electronic barrier at 300 °C. The lists of fastest steps rank only scissions, chosen transfers and desorption, and not additions or most other reverse steps, which may be faster.", "cycle": {"simulation": "rev-vdW-DF2's at 575 °C", "outcome": "self-limited growth, off the film's composition, with solid SiO2 favoured; a dose converts or removes nearly all of the main solid within reach, so the amounts may depend on that assumed depth", "its last cycle's balance for each Co atom, to two figures, without traces but with side reactions, which an endless supply of gas can make huge": "Co(acac)2(g) + 11 SiCl4(g) + 9.4 H2(g) → 0.49 Co2Si(s) + 0.2 CH3CCC(CH3)O(g) + 0.074 CH2CCCCH2(g) + 0.11 CH3CCH(g) + 10 SiCl2(g) + 0.073 C2H4(g) + 2.7 C2H2(g) + 2.7 CO(g) + 23 HCl(g) + 1.1 H2O(g)", "route": "One closed route along that cycle's net flows, for one unit of Co2Si. Others run beside it, so its net reaction needn't be the balance. On balance this route takes up no H2.", "net": {"reaction": "2 Co(acac)2(g) + 7 SiCl4(g) → Co2Si(s) + 6 SiCl2(g) + 6 C2H2(g) + 8 CO(g) + 16 HCl(g)", "electronic energy, and free energy at 200, 300 and 400 °C with each gas at 1 bar, in eV": {"rev-vdW-DF2": [45.63, 22.23, 17.98, 13.74], "r²SCAN+rVV10": [51.82, 28.42, 24.17, 19.93], "optB88-vdW": [45.71, 22.3, 18.06, 13.82], "RPBE": [40.41, 17.01, 12.77, 8.53]}, "agreement": "The functionals agree on the sign at 300 °C, where they differ by up to 11.40 eV, or 62% of its mean size.", "by_other_methods": {"about": "Enthalpy at 298 K, partly from measurement. The gases and the solid's free atoms are in each method, in Gaussians, with rev-vdW-DF2's vibrations. The atoms condense by their elements' measured enthalpies of sublimation (CRC Handbook, 2000), and a compound forms from its elements in rev-vdW-DF2. It has no spin–orbit coupling, whose lowering of a heavy atom would put deposition further downhill. No rate or simulation uses it. Against the tabulated enthalpies of 12 reductions of gaseous halides and oxides by H₂, the mean absolute error was 0.46 eV (20% of the mean size) in ωB97M-V, 0.55 (23%) in ωB97M(2) and 0.35 (15%) in CCSD(T). So ωB97M-V missed our pass mark (0.5 eV and 15%). On the 26 reactions by which the slabs' methods were checked, the mean absolute error was 0.72 eV (21% of the mean size) in ωB97M-V, 0.85 (25%) in ωB97M(2) and 0.32 (9.4%) in CCSD(T). On the 3 that burn ligands, the mean absolute error was 1.68 eV (2.7% of the mean size) in ωB97M-V, 1.68 (2.7%) in ωB97M(2) and 0.32 (2.1%) in CCSD(T) (on the 1 that gave a value). No scored case had Rh or Ir. The double hybrid ωB97M(2) can break down on Ni and Co complexes: it gives 4.0 eV for Ni(CO)4 → Ni + 4 CO, over twice CCSD(T)'s 1.9. No scored case had Co.", "enthalpy_at_25_°C_eV": {"ωB97M-V": 41.76, "ωB97M(2)": 41.73}}}, "doses": [{"dose": "Co(acac)2", "sum": "2 Co(acac)2(g) → 2 Co* + 4 CO(g) + 14 H2(g) + 8 C2* + 4 O*", "steps": [{"step": "Co(acac)2(g) → Co(acac)2*", "times": "2", "rev-vdW-DF2": [-3.08, 0.0, 3.7, 3.7, 3.6], "r²SCAN+rVV10": [-3.24, 0.0, 3.7, 3.7, 3.6], "optB88-vdW": [-3.13, 0.0, 3.7, 3.7, 3.6], "RPBE": [-0.18, 0.0, -2.6, -2.8, -2.9]}, {"step": "Co(acac)2* → Co(acac)* + acac*", "times": "2", "rev-vdW-DF2": [-1.63, 0.94, 3.5, 5.3, 6.5], "r²SCAN+rVV10": [-1.48, 0.51, 8.1, 9.1, 9.7], "optB88-vdW": [-1.41, 0.9, 4.0, 5.6, 6.8], "RPBE": [-1.59, 0.23, 11.1, 11.5, 11.8], "bonds_at_the_saddle": "Co–O 2.28 Å", "log10_prefactor": 13.6}, {"step": "Co(acac)* → Co(CH3C(O)CC(CH3)O)* + H*", "times": "2", "note": "Its top is the highest of several saddles.", "rev-vdW-DF2": [-0.03, 0.65, 6.7, 7.8, 8.6], "r²SCAN+rVV10": [-0.09, 0.73, 5.8, 7.1, 8.0], "optB88-vdW": [0.02, 0.7, 6.1, 7.4, 8.2], "RPBE": [-0.14, 0.53, 8.0, 8.9, 9.6], "bonds_at_the_saddle": "C–H 1.11 Å", "log10_prefactor": 13.5}, {"step": "Co(CH3C(O)CC(CH3)O)* → Co* + CH3C(O)CC(CH3)O*", "times": "2", "rev-vdW-DF2": [-0.48, 0.37, 8.7, 9.4, 9.9], "r²SCAN+rVV10": [-0.53, 0.36, 8.7, 9.4, 9.9], "optB88-vdW": [-0.57, 0.3, 9.3, 9.9, 10.3], "RPBE": [-0.43, 0.15, 10.9, 11.2, 11.5], "bonds_at_the_saddle": "Co–C 2.70 Å", "log10_prefactor": 12.6}, {"step": "acac* → CH3C(O)CC(CH3)O* + H*", "times": "2", "rev-vdW-DF2": [0.21, 0.66, 8.1, 9.1, 9.8], "r²SCAN+rVV10": [0.15, 0.7, 7.6, 8.6, 9.4], "optB88-vdW": [0.2, 0.67, 7.9, 8.9, 9.7], "RPBE": [0.23, 0.73, 7.3, 8.4, 9.2], "bonds_at_the_saddle": "C–H 1.88 Å", "log10_prefactor": 14.8}, {"step": "CH3C(O)CC(CH3)O* → CH3CCC(CH3)O* + O*", "times": "4", "rev-vdW-DF2": [-0.99, 0.58, 7.4, 8.4, 9.2], "r²SCAN+rVV10": [-1.04, 0.54, 7.8, 8.8, 9.5], "optB88-vdW": [-1.01, 0.68, 6.2, 7.5, 8.4], "RPBE": [-1.11, 0.47, 8.6, 9.4, 10.0], "bonds_at_the_saddle": "C–O 1.72 Å", "log10_prefactor": 13.5}, {"step": "CH3CCC(CH3)O* → CH3CCCCH3* + O*", "times": "4", "rev-vdW-DF2": [-0.79, 0.74, 4.8, 6.1, 7.0], "r²SCAN+rVV10": [-0.84, 0.65, 5.8, 6.9, 7.6], "optB88-vdW": [-0.82, 0.85, 3.7, 5.2, 6.2], "RPBE": [-0.79, 1.11, 0.9, 2.8, 4.2], "bonds_at_the_saddle": "C–O 1.54 Å", "log10_prefactor": 12.6}, {"step": "CH3CCCCH3* → CH3CCCCH2* + H*", "times": "4", "rev-vdW-DF2": [0.08, 0.54, 7.4, 8.2, 8.7], "r²SCAN+rVV10": [-0.12, 0.38, 9.2, 9.6, 10.0], "optB88-vdW": [0.07, 0.65, 6.2, 7.2, 7.9], "RPBE": [0.29, 0.95, 3.1, 4.6, 5.7], "bonds_at_the_saddle": "C–H 1.56 Å", "log10_prefactor": 12.9}, {"step": "CH3CCCCH2* → CH2CCCCH2* + H*", "times": "4", "rev-vdW-DF2": [0.37, 0.73, 6.2, 7.3, 8.0], "r²SCAN+rVV10": [0.3, 0.74, 6.0, 7.2, 8.0], "optB88-vdW": [0.51, 0.88, 4.5, 5.9, 6.9], "RPBE": [0.69, 1.02, 3.0, 4.7, 5.9], "bonds_at_the_saddle": "C–H 1.72 Å", "log10_prefactor": 13.6}, {"step": "CH2CCCCH2* → CH2CCCCH* + H*", "times": "4", "rev-vdW-DF2": [0.18, 0.6, 7.4, 8.4, 9.0], "r²SCAN+rVV10": [0.01, 0.55, 8.0, 8.8, 9.4], "optB88-vdW": [0.26, 0.67, 6.7, 7.8, 8.6], "RPBE": [0.29, 0.75, 5.9, 7.1, 8.0], "bonds_at_the_saddle": "C–H 1.73 Å", "log10_prefactor": 13.7}, {"step": "CH2CCCCH* → CH2CCC* + CH*", "times": "4", "rev-vdW-DF2": [0.23, 1.3, 0.3, 2.6, 4.3], "r²SCAN+rVV10": [0.05, 1.39, -0.7, 1.8, 3.6], "optB88-vdW": [0.2, 1.17, 1.7, 3.8, 5.3], "RPBE": [0.09, 1.16, 1.7, 3.8, 5.3], "bonds_at_the_saddle": "C–C 2.39 Å", "log10_prefactor": 14.0}, {"step": "CH2CCC* → CH2C* + C2*", "times": "4", "rev-vdW-DF2": [0.79, 1.68, -3.9, -0.9, 1.3], "r²SCAN+rVV10": [0.79, 1.7, -4.2, -1.1, 1.1], "optB88-vdW": [0.6, 1.6, -3.0, -0.2, 1.9], "RPBE": [0.72, 1.64, -3.5, -0.6, 1.5], "bonds_at_the_saddle": "C–C 2.31 Å", "log10_prefactor": 13.9}, {"step": "CH2C* → CHC* + H*", "times": "4", "rev-vdW-DF2": [0.41, 1.16, 2.1, 4.0, 5.4], "r²SCAN+rVV10": [0.14, 0.96, 4.3, 5.8, 6.9], "optB88-vdW": [0.56, 1.36, 0.0, 2.3, 3.9], "RPBE": [0.53, 1.21, 1.6, 3.6, 5.1], "bonds_at_the_saddle": "C–H 1.55 Å", "log10_prefactor": 14.3}, {"step": "CHC* → C2* + H*", "times": "4", "rev-vdW-DF2": [0.43, 1.29, 0.8, 3.1, 4.6], "r²SCAN+rVV10": [0.31, 1.4, -0.4, 2.0, 3.7], "optB88-vdW": [0.41, 1.31, 0.6, 2.9, 4.5], "RPBE": [0.49, 1.3, 0.7, 2.9, 4.5], "bonds_at_the_saddle": "C–H 1.61 Å", "log10_prefactor": 14.4}, {"step": "CH* → C* + H*", "times": "4", "rev-vdW-DF2": [0.91, 1.78, -4.4, -1.2, 0.9], "r²SCAN+rVV10": [0.86, 1.88, -5.4, -2.1, 0.2], "optB88-vdW": [0.91, 1.8, -4.6, -1.4, 0.8], "RPBE": [0.96, 1.86, -5.2, -1.9, 0.4], "bonds_at_the_saddle": "C–H 1.75 Å", "log10_prefactor": 14.4}, {"step": "C* + O* → CO*", "times": "4", "rev-vdW-DF2": [0.12, 2.18, -9.8, -5.7, -2.9], "r²SCAN+rVV10": [0.36, 2.5, -13.1, -8.5, -5.3], "optB88-vdW": [0.15, 2.21, -10.1, -6.0, -3.1], "RPBE": [-0.16, 2.23, -10.2, -6.1, -3.2], "bonds_at_the_saddle": "C–O 1.78 Å", "log10_prefactor": 13.5}, {"step": "CO* → CO(g)", "times": "4", "rev-vdW-DF2": [1.72, 1.72, -1.8, 1.2, 3.3], "r²SCAN+rVV10": [1.85, 1.85, -3.2, 0.1, 2.4], "optB88-vdW": [1.71, 1.71, -1.7, 1.3, 3.4], "RPBE": [1.39, 1.39, 1.7, 4.1, 5.8], "log10_prefactor": 16.3}, {"step": "2 H* → H2*", "times": "14", "rev-vdW-DF2": [0.13, 0.34, 10.7, 11.4, 11.8], "r²SCAN+rVV10": [0.29, 0.49, 9.2, 10.1, 10.7], "optB88-vdW": [0.09, 0.34, 10.7, 11.4, 11.8], "RPBE": [0.07, 0.31, 11.1, 11.7, 12.1], "bonds_at_the_saddle": "H–H 1.38 Å", "log10_prefactor": 14.4}, {"step": "H2* → H2(g)", "times": "14", "rev-vdW-DF2": [0.39, 0.39, 11.3, 11.8, 12.2], "r²SCAN+rVV10": [0.52, 0.52, 9.9, 10.7, 11.2], "optB88-vdW": [0.36, 0.36, 11.6, 12.1, 12.4], "RPBE": [0.22, 0.22, 13.0, 13.1, 13.1], "log10_prefactor": 15.3}]}, {"dose": "SiCl4", "sum": "Co2Si(s) + 16 Co* + 7 SiCl4(g) + 2 C2* + 4 O* → 2 CoSi(s) + 16 CoCl* + 6 SiCl2(g) + 4 CO(g)", "steps": [{"step": "SiCl4(g) → SiCl4*", "times": "7", "rev-vdW-DF2": [-0.42, 0.0, 4.8, 4.8, 4.7], "r²SCAN+rVV10": [-0.51, 0.0, 4.8, 4.8, 4.7], "optB88-vdW": [-0.53, 0.0, 4.8, 4.8, 4.7], "RPBE": [0.26, 0.26, -1.3, -0.6, 0.0]}, {"step": "SiCl4* → SiCl3* + Cl*", "times": "7", "rev-vdW-DF2": [-0.99, 0.47, 7.2, 8.1, 8.7], "r²SCAN+rVV10": [-1.09, 0.6, 5.8, 6.9, 7.7], "optB88-vdW": [-0.89, 0.51, 6.8, 7.8, 8.4], "RPBE": [-0.53, 0.81, 3.6, 5.0, 6.1], "bonds_at_the_saddle": "Si–Cl 2.06 Å", "log10_prefactor": 12.2}, {"step": "SiCl3* → SiCl2* + Cl*", "times": "7", "rev-vdW-DF2": [-0.01, 0.15, 10.9, 11.2, 11.4], "r²SCAN+rVV10": [-0.1, 0.13, 11.2, 11.4, 11.6], "optB88-vdW": [0.0, 0.17, 10.6, 11.0, 11.2], "RPBE": [0.01, 0.17, 10.6, 11.0, 11.2], "bonds_at_the_saddle": "Cl–Si 2.56 Å", "log10_prefactor": 12.5}, {"step": "SiCl2* → SiCl* + Cl*", "rev-vdW-DF2": [-0.48, 0.34, 9.2, 9.9, 10.3], "r²SCAN+rVV10": [-0.7, 0.31, 9.6, 10.1, 10.5], "optB88-vdW": [-0.32, 0.47, 7.9, 8.7, 9.3], "RPBE": [-0.48, 0.35, 9.2, 9.8, 10.2], "bonds_at_the_saddle": "Si–Cl 2.61 Å", "log10_prefactor": 12.8}, {"step": "SiCl2* → SiCl2(g)", "times": "6", "rev-vdW-DF2": [2.17, 2.17, -5.4, -1.6, 1.0], "r²SCAN+rVV10": [2.61, 2.61, -10.1, -5.4, -2.2], "optB88-vdW": [2.15, 2.15, -5.2, -1.4, 1.2], "RPBE": [1.51, 1.51, 1.6, 4.2, 6.0], "log10_prefactor": 17.5}, {"step": "SiCl* → Cl* + Si*", "rev-vdW-DF2": [0.43, 0.95, 2.8, 4.5, 5.8], "r²SCAN+rVV10": [0.47, 1.23, -0.3, 2.0, 3.6], "optB88-vdW": [0.31, 0.86, 3.8, 5.4, 6.5], "RPBE": [0.6, 1.21, 0.0, 2.2, 3.8], "bonds_at_the_saddle": "Si–Cl 2.77 Å", "log10_prefactor": 12.9}, {"step": "C2* → 2 C*", "times": "2", "rev-vdW-DF2": [0.64, 1.59, -3.5, -0.6, 1.4], "r²SCAN+rVV10": [0.49, 1.84, -6.2, -2.8, -0.5], "optB88-vdW": [0.66, 1.55, -3.1, -0.3, 1.7], "RPBE": [0.55, 1.69, -4.5, -1.5, 0.7], "bonds_at_the_saddle": "C–C 2.17 Å", "log10_prefactor": 13.3}, {"step": "Co* + Cl* → CoCl*", "times": "16", "rev-vdW-DF2": [0.51, 0.56, 6.9, 8.0, 8.7], "r²SCAN+rVV10": [0.54, 0.65, 6.0, 7.2, 8.0], "optB88-vdW": [0.54, 0.54, 7.1, 8.1, 8.8], "RPBE": [0.55, 0.55, 7.2, 8.2, 8.9], "bonds_at_the_saddle": "Co–Cl 2.80 Å", "log10_prefactor": 12.9}, {"step": "C* + O* → CO*", "times": "4", "values": "as above"}, {"step": "CO* → CO(g)", "times": "4", "values": "as above"}, {"step": "Co2Si(s) + Si* → 2 CoSi(s)", "reaction_energy_eV": {"rev-vdW-DF2": -1.03, "r²SCAN+rVV10": -0.91, "optB88-vdW": -0.87, "RPBE": -0.94}}]}, {"dose": "H2", "sum": "2 CoSi(s) + 16 CoCl* + 14 H2(g) + 6 C2* → 2 Co2Si(s) + 14 Co* + 6 C2H2(g) + 16 HCl(g)", "steps": [{"step": "H2(g) → H2*", "times": "14", "rev-vdW-DF2": [-0.39, 0.0, 5.8, 5.7, 5.7], "r²SCAN+rVV10": [-0.52, 0.0, 5.8, 5.7, 5.7], "optB88-vdW": [-0.36, 0.0, 5.8, 5.7, 5.7], "RPBE": [-0.22, 0.0, 5.7, 5.5, 5.3]}, {"step": "CoCl* → Co* + Cl*", "times": "16", "rev-vdW-DF2": [-0.51, 0.05, 11.8, 11.8, 11.9], "r²SCAN+rVV10": [-0.54, 0.11, 11.1, 11.3, 11.4], "optB88-vdW": [-0.54, 0.0, 12.3, 12.3, 12.3], "RPBE": [-0.55, 0.0, 12.5, 12.5, 12.4], "bonds_at_the_saddle": "Co–Cl 2.80 Å", "log10_prefactor": 12.3}, {"step": "2 CoSi(s) → Co2Si(s) + Si*", "reaction_energy_eV": {"rev-vdW-DF2": 1.03, "r²SCAN+rVV10": 0.91, "optB88-vdW": 0.87, "RPBE": 0.94}}, {"step": "H2* → 2 H*", "times": "14", "rev-vdW-DF2": [-0.13, 0.21, 12.0, 12.3, 12.5], "r²SCAN+rVV10": [-0.29, 0.2, 12.2, 12.5, 12.7], "optB88-vdW": [-0.09, 0.25, 11.7, 12.0, 12.3], "RPBE": [-0.07, 0.24, 11.8, 12.1, 12.3], "bonds_at_the_saddle": "H–H 1.38 Å", "log10_prefactor": 14.2}, {"step": "C2* + H* → CHC*", "times": "6", "rev-vdW-DF2": [-0.43, 0.86, 4.5, 6.0, 7.1], "r²SCAN+rVV10": [-0.31, 1.09, 2.0, 4.0, 5.4], "optB88-vdW": [-0.41, 0.9, 4.0, 5.7, 6.8], "RPBE": [-0.49, 0.81, 5.0, 6.4, 7.5], "bonds_at_the_saddle": "C–H 1.61 Å", "log10_prefactor": 13.6}, {"step": "CHC* + H* → C2H2*", "times": "6", "rev-vdW-DF2": [-1.01, 0.82, 4.9, 6.4, 7.4], "r²SCAN+rVV10": [-0.97, 0.94, 3.6, 5.3, 6.4], "optB88-vdW": [-1.03, 0.9, 4.0, 5.6, 6.7], "RPBE": [-1.07, 0.85, 4.6, 6.1, 7.1], "bonds_at_the_saddle": "C–H 1.60 Å", "log10_prefactor": 13.6}, {"step": "C2H2* → C2H2(g)", "times": "6", "rev-vdW-DF2": [2.65, 2.65, -10.1, -5.3, -2.0], "r²SCAN+rVV10": [3.03, 3.03, -14.1, -8.6, -4.8], "optB88-vdW": [2.56, 2.56, -9.1, -4.5, -1.3], "RPBE": [2.01, 2.01, -3.2, 0.3, 2.8], "log10_prefactor": 18.0}, {"step": "Co* → Co(s)", "times": "2", "reaction_energy_eV": {"rev-vdW-DF2": 1.18, "r²SCAN+rVV10": 1.08, "optB88-vdW": 1.07, "RPBE": 1.26}}, {"step": "2 Co(s) + Si* → Co2Si(s)", "reaction_energy_eV": {"rev-vdW-DF2": -1.32, "r²SCAN+rVV10": -0.97, "optB88-vdW": -1.18, "RPBE": -1.12}}, {"step": "HCl* → HCl(g)", "times": "16", "rev-vdW-DF2": [0.28, 0.28, 11.7, 12.0, 12.2], "r²SCAN+rVV10": [0.34, 0.34, 10.9, 11.4, 11.7], "optB88-vdW": [0.31, 0.31, 11.3, 11.7, 12.0], "RPBE": [-0.08, 0.0, 13.0, 13.1, 13.1], "log10_prefactor": 14.4}, {"step": "Cl* + OH* → HCl* + O*", "times": "16", "rev-vdW-DF2": [0.54, 0.54, 9.1, 10.0, 10.7], "r²SCAN+rVV10": [0.65, 0.65, 7.8, 9.0, 9.9], "optB88-vdW": [0.46, 0.46, 9.9, 10.6, 10.9], "RPBE": [0.41, 0.41, 10.1, 10.5, 10.7], "bonds_at_the_saddle": "Cl–H 1.44 Å, H–O 1.43 Å", "log10_prefactor": 14.8}, {"step": "H* + O* → OH*", "times": "16", "rev-vdW-DF2": [0.55, 1.37, -0.8, 1.7, 3.4], "r²SCAN+rVV10": [0.66, 1.56, -2.8, 0.1, 2.0], "optB88-vdW": [0.6, 1.45, -1.6, 1.0, 2.9], "RPBE": [0.51, 1.36, -0.7, 1.8, 3.5], "bonds_at_the_saddle": "O–H 1.30 Å", "log10_prefactor": 13.8}]}]}, "competing_reactions": {"fastest_steps_of_each_reactant_and_ligand": {"Co(acac)2*": [{"step": "Co(acac)2* → Co(acac)* + acac*", "values": "as above"}, {"step": "Co(acac)2* → Co(CH3C(O)CC(CH3)O)(acac)* + H*", "rev-vdW-DF2": [0.56, 1.27, 2.1, 4.2, 5.6], "r²SCAN+rVV10": [0.66, 1.43, 0.4, 2.8, 4.5], "optB88-vdW": [0.7, 1.3, 1.8, 3.9, 5.5], "RPBE": [0.32, 1.31, 1.7, 3.8, 5.4], "bonds_at_the_saddle": "C–H 1.83 Å", "log10_prefactor": 15.4}, {"step": "Co(acac)2* + H* → Co(acac)* + Hacac*", "note": "Its top isn't a converged saddle, but is held where a learned potential's was.", "rev-vdW-DF2": [-1.21, -9.1, -5.1, -2.4], "r²SCAN+rVV10": [-0.93, 2.24, -10.4, -6.3, -3.3], "optB88-vdW": [-0.95, 2.11, -9.0, -5.1, -2.3], "RPBE": [-1.01, 1.92, -6.9, -3.4, -0.9], "log10_prefactor": 13.5}, {"step": "Co(acac)2* → Co(acac)2(g)", "rev-vdW-DF2": [3.08, 3.08, -11.7, -6.0, -2.0], "r²SCAN+rVV10": [3.24, 3.24, -13.3, -7.3, -3.2], "optB88-vdW": [3.13, 3.13, -12.1, -6.4, -2.3], "RPBE": [0.18, 0.18, 13.0, 13.1, 13.1], "log10_prefactor": 21.1}], "SiCl4*": [{"step": "SiCl4* → SiCl4(g)", "rev-vdW-DF2": [0.42, 0.42, 11.8, 12.4, 12.7], "r²SCAN+rVV10": [0.51, 0.51, 10.9, 11.6, 12.1], "optB88-vdW": [0.53, 0.53, 10.6, 11.4, 11.9], "RPBE": [-0.26, 0.0, 13.0, 13.1, 13.1], "log10_prefactor": 16.1}, {"step": "SiCl4* → SiCl3* + Cl*", "values": "as above"}], "H2*": [{"step": "H2* → 2 H*", "values": "as above"}, {"step": "H2* → H2(g)", "values": "as above"}], "acac*": [{"step": "acac* → CH3C(O)CC(CH3)O* + H*", "values": "as above"}, {"step": "acac* → CH3C(CH)O* + CH3CO*", "rev-vdW-DF2": [-0.03, 0.61, 7.5, 8.6, 9.4], "r²SCAN+rVV10": [-0.15, 0.64, 7.2, 8.3, 9.1], "optB88-vdW": [-0.02, 0.61, 7.6, 8.6, 9.4], "RPBE": [-0.21, 0.52, 8.5, 9.4, 10.1], "bonds_at_the_saddle": "C–C 2.16 Å", "log10_prefactor": 14.0}, {"step": "acac* → CH3CCHC(CH3)O* + O*", "rev-vdW-DF2": [-1.22, 0.56, 7.6, 8.5, 9.2], "r²SCAN+rVV10": [-1.37, 0.56, 7.5, 8.5, 9.2], "optB88-vdW": [-1.24, 0.59, 7.2, 8.2, 8.9], "RPBE": [-1.21, 0.67, 6.4, 7.5, 8.4], "bonds_at_the_saddle": "C–O 1.78 Å", "log10_prefactor": 13.4}]}, "the_precursor_alone": {"about": "One dose and purge of the precursor on the clean face at 400 °C, in rev-vdW-DF2's simulation.", "gases_given_off_less_taken_up_per_nm2": {"H2(g)": 4.1, "Co(acac)2(g)": -1.1, "C2H2(g)": 0.23, "CH3CCH(g)": 0.22}, "left_on_each_nm2": {"Si*": 7.1, "O*": 4.2, "Co*": 3.9, "CH2CCCCH*": 1.5, "CH2CCC*": 0.47, "C2*": 0.13}, "one_of_its_routes": "Co(acac)2(g) → Co* + 2 CH2CCCCH* + 4 H2(g) + 4 O*", "steps": [{"step": "Co(acac)2(g) → Co(acac)2*", "values": "as above"}, {"step": "Co(acac)2* → Co(acac)* + acac*", "values": "as above"}, {"step": "Co(acac)* → Co(CH3C(O)CC(CH3)O)* + H*", "values": "as above"}, {"step": "Co(CH3C(O)CC(CH3)O)* → Co* + CH3C(O)CC(CH3)O*", "values": "as above"}, {"step": "acac* → CH3C(O)CC(CH3)O* + H*", "values": "as above"}, {"step": "CH3C(O)CC(CH3)O* → CH3CCC(CH3)O* + O*", "times": "2", "values": "as above"}, {"step": "CH3CCC(CH3)O* → CH3CCCCH3* + O*", "times": "2", "values": "as above"}, {"step": "CH3CCCCH3* → CH3CCCCH2* + H*", "times": "2", "values": "as above"}, {"step": "CH3CCCCH2* → CH2CCCCH2* + H*", "times": "2", "values": "as above"}, {"step": "CH2CCCCH2* → CH2CCCCH* + H*", "times": "2", "values": "as above"}, {"step": "2 H* → H2*", "times": "4", "values": "as above"}, {"step": "H2* → H2(g)", "times": "4", "values": "as above"}]}, "by_thermodynamics": {"about": "Each reactant's most favourable overall reaction by itself or with the film, whatever its rate, among the calculated solids and this network's gases, by rev-vdW-DF2's free energy at 300 °C.", "Co(acac)2": {"reaction": "13 CoSi2(s) + Co(acac)2(g) → 14 CoSi(s) + 2 SiO2(s) + 10 SiC(s) + 7 H2(g)", "electronic energy, and free energy at 200, 300 and 400 °C with each gas at 1 bar, in eV": {"rev-vdW-DF2": [-13.3, -16.89, -17.33, -17.77], "r²SCAN+rVV10": [-13.36, -16.95, -17.39, -17.83], "optB88-vdW": [-13.88, -17.47, -17.92, -18.35], "RPBE": [-9.16, -12.75, -13.19, -13.63]}, "agreement": "The functionals agree on the sign at 300 °C, where they differ by up to 4.73 eV, or 29% of its mean size."}, "SiCl4": "none", "H2": "none"}, "decomposition_in_the_gas": {"method": "Single points in Gaussian bases in our DFT code, on PBE0-D3(BJ) structures, for the single steps that a search with the learned potential OrbMol-v2 found likeliest. Saddles have transition-state theory's rates, and bonds that break without one a ceiling, from rejoining at every collision. The rates are for 10 Pa of the vapour in 100 Pa of N2, and are forward ones alone, so less is lost where the products rejoin. Surfaces, chains and routes of several steps aren't counted, and can be far faster. Against 5 measured rates of silanes' and aluminium alkyls' eliminations at high pressure, the rates were off by a mean factor of 18.1 in ωB97M-V, 19.8 in PBE0-D3(BJ) and 86.0 in r²SCAN-D4. As free-energy barriers, in ωB97M-V, 8 differences between them of over 0.2 eV (0.68 on average) were 29% off, and 100% had the right sign. So ωB97M-V missed our pass mark (tenfold, with differences under 50% off and 85% right in sign). No transition metal's rate was checked, nor the slowing at low pressure. These rates aren't in the simulation.", "Co(acac)2": {"fastest_at_400_°C": "Co(acac)2 → Co(acac)(CH3) + CH3C(O)CHCO", "log10 of a ceiling on the calculated channels' forward rate per second at 200, 300 and 400 °C": {"ωB97M-V": [-13.3, -8.4, -4.9], "PBE0-D3(BJ)": [-13.6, -8.6, -5.1], "r²SCAN-D4": [-11.6, -6.2, -3.0], "ωB97M(2)": [-12.9, -8.0, -4.6]}}, "SiCl4": {"fastest_at_400_°C": "SiCl4 → SiCl3 + Cl", "log10 of a ceiling on the calculated channels' forward rate per second at 200, 300 and 400 °C": {"ωB97M-V": [-33.7, -25.2, -19.3], "PBE0-D3(BJ)": [-31.8, -23.6, -18.0], "r²SCAN-D4": [-31.6, -23.5, -17.9], "ωB97M(2)": [-33.3, -24.9, -19.1], "CCSD(T)": [-32.7, -24.4, -18.6]}}, "H2": {"fastest_at_400_°C": "H2 → 2 H", "log10 of a ceiling on the calculated channels' forward rate per second at 200, 300 and 400 °C": {"ωB97M-V": [-39.8, -31.6, -25.8], "PBE0-D3(BJ)": [-38.0, -30.1, -24.5], "r²SCAN-D4": [-39.4, -31.3, -25.6], "ωB97M(2)": [-39.8, -31.6, -25.8], "CCSD(T)": [-40.2, -31.9, -26.1]}}}}, "simulated_growth": {"about": "Simulated every 25 °C. Growth is the metal's atoms a nm² in the last cycle, and counts from 0.15. It's unlimited, as in chemical vapour deposition, if it's over 30 or if a dose of the precursor by itself still deposits over a quarter as much after 200 to 1,900 s of it, on the shared steps, which lack any traps or routes that this cycle's add. That deposit may then still be changing, by tenfold or more. What one reactant deposits otherwise is named at about that share, and etching is a net loss of the metal. Such rates assume an endless supply of gas. Self-limited growth needn't be saturated, since the cycle may clear the residues that stop a reactant by itself. A window is where growth is self-limited, the metal's share of the deposit is within 9 at.% of the film's, the precursor doesn't go on depositing with its residues, and no foreign solid is named. One is named only if it's favoured at the end of every dose (in unlimited growth, of the precursor's), among the elements and the incomplete set of compounds, nearly all binary, that were calculated. The face also has to hold over one atom a nm² of each of its foreign elements, even if only in whole ligands, so a solid may be favoured within a window too. Of several, the one that gains most for each of its atoms is named, though another may be more stable. All four functionals put every checked deposition from a halide, a carbonyl or RuO4 too far uphill, by about half of its enthalpy's mean size, so a lack of growth, or etching, may be false even where they agree.", "doubt": "The precursor's carbon has no sink in the model's main runs, so any that stays shuts the face, and limits the growth by assumption. A lack of deposition by the precursor alone, or a window's upper end, is therefore no sign that it's stable. In the other limit, if its carbon can also become graphite with no barrier, which may be too easy, the precursor alone still stops up to 650 °C in rev-vdW-DF2. Other residues, or fragments that don't reach bare C, can still shut the face, so that is no sign of stability either. Each functional takes free Co(acac)2 at its own lowest spin, with 1 unpaired electron in rev-vdW-DF2, but 3 in r²SCAN+rVV10. On the face they all began from rev-vdW-DF2's spin, so one that favours another may bind it too weakly, by up to several tenths of an eV. Near or below the simulated amounts of O*, DFT's layers rebuild the face or react, so their saturation is unsure, and a real face may go on reacting.", "rev-vdW-DF2": {"outcomes": {"50 to 450 °C": "no growth of CoSi2, with solid SiO2 favoured", "475 to 550 °C": "no growth of CoSi2, with solid SiO2 favoured; a dose converts or removes nearly all of the main solid within reach, so the amounts may depend on that assumed depth", "575 to 600 °C": "self-limited growth, off the film's composition, with solid SiO2 favoured; a dose converts or removes nearly all of the main solid within reach, so the amounts may depend on that assumed depth", "625 to 650 °C": "self-limited growth, off the film's composition; a dose converts or removes nearly all of the main solid within reach, so the amounts may depend on that assumed depth"}, "°C": [100, 150, 200, 250, 300, 350, 400], "Co in a cycle": [0, 0, 0, 0.0069, 0, 0, 0], "Si in a cycle": [-0.0065, 0, 0.013, 0.014, 0.0097, 0, 0.0062], "Co from the precursor alone, with no sink for its carbon": [0, 0, 0, 0, 0, 0, 0], "Co from the precursor alone, if its residues can form solids, and its carbon graphite, with no barrier": [0, 0, 0, 0, 0, 0.019, 0.0069], "still_changing_in_the_last_cycle": "225 to 325 °C", "where_the_film_loses_almost_only_Si,_which_can't_last": "100 to 125 °C", "C left in broken ligands by its first dose": [20, 19, 15, 9.4, 9.5, 9.6, 9.5], "at_400_°C_where_the_cycles_give_no_growth": {"left_on_each_nm2": {"Si*": 15, "O*": 9.9, "Co*": 2.5}, "most_limiting_step": "SiCl4* → SiCl3* + Cl*, in the dose and purge of SiCl4. Its barrier on the bare face is 0.47 eV. Made ten times faster both ways, it raises the growth a few cycles later from 0.0031 to 0.017, the most of 45 tried that pile up no residue. Over the last 20 of 200 more cycles the mean growth is 0.0055 with that haste, and 0.0031 without."}}, "r²SCAN+rVV10": {"outcomes": {"50 to 600 °C": "no growth of CoSi2, with solid SiO2 favoured", "625 to 650 °C": "no growth of CoSi2, with solid SiO2 favoured; a dose converts or removes nearly all of the main solid within reach, so the amounts may depend on that assumed depth"}, "°C": [100, 150, 200, 250, 300, 350, 400], "Co in a cycle": [0, 0, 0, 0.0074, 0, 0, 0], "Si in a cycle": [0, 0, 0, 0.016, 0.0098, 0.0059, 0.0071], "Co from the precursor alone, with no sink for its carbon": [0, 0, 0, 0, 0, 0, 0], "Co from the precursor alone, if its residues can form solids, and its carbon graphite, with no barrier": [0, 0, 0, 0, 0, 0, 0.015], "still_changing_in_the_last_cycle": "75, 250 to 325 and 600 °C", "C left in broken ligands by its first dose": [12, 12, 10, 10, 10, 10, 9.7], "at_400_°C_where_the_cycles_give_no_growth": {"left_on_each_nm2": {"Si*": 15, "O*": 10, "Co*": 2.6}, "most_limiting_step": "None was confirmed. Making SiCl4* → SiCl3* + Cl* ten times faster both ways raises the growth a few cycles later from 0.0035 to 0.0065, the most of 37 tried that pile up no residue, but that gain fades. Over the last 20 of 200 more cycles the mean growth is 0.0027 with that haste, and 0.0027 without. No other step was followed so long."}}, "optB88-vdW": {"outcomes": {"50 to 400 °C": "no growth of CoSi2, with solid SiO2 favoured", "425 to 525 °C": "no growth of CoSi2, with solid SiO2 favoured; a dose converts or removes nearly all of the main solid within reach, so the amounts may depend on that assumed depth", "550 to 575 °C": "no growth of CoSi2, with solid SiO2 favoured", "600 °C": "self-limited growth, off the film's composition, with solid SiO2 favoured", "625 to 650 °C": "self-limited growth, off the film's composition"}, "°C": [100, 150, 200, 250, 300, 350, 400], "Co in a cycle": [0, 0, 0, 0, 0, 0, 0], "Si in a cycle": [0, 0, 0.012, 0, 0.007, 0.0066, 0], "Co from the precursor alone, with no sink for its carbon": [0, 0, 0, 0, 0, 0, 0], "Co from the precursor alone, if its residues can form solids, and its carbon graphite, with no barrier": [0, 0, 0, 0, 0, 0, 0], "still_changing_in_the_last_cycle": "225 to 250 and 300 °C", "C left in broken ligands by its first dose": [22, 20, 12, 7.9, 8.8, 8.7, 8.4], "at_400_°C_where_the_cycles_give_no_growth": {"left_on_each_nm2": {"O*": 9.9, "Co*": 5.0, "CoCl*": 0.47}, "most_limiting_step": "2 OH* → H2O* + O*, in the dose and purge of H2. Its barrier on the bare face is 0.33 eV. Made ten times faster both ways, it raises the growth a few cycles later from 0.00038 to 0.0021, the most of 36 tried that pile up no residue. Over the last 20 of 200 more cycles the mean growth is 0.0024 with that haste, and 0.00038 without."}}, "RPBE": {"outcomes": {"50 to 650 °C": "no growth of CoSi2"}, "°C": [100, 150, 200, 250, 300, 350, 400], "Co in a cycle": [0, 0, 0, 0, 0, 0, 0], "Si in a cycle": [0, 0, 0, 0, 0, 0, 0], "Co from the precursor alone, with no sink for its carbon": [0, 0, 0, 0, 0, 0, 0], "Co from the precursor alone, if its residues can form solids, and its carbon graphite, with no barrier": [0, 0, 0, 0, 0, 0, 0], "C left in broken ligands by its first dose": [0.0076, 0.0057, 0, 0, 0, 0, 0], "at_400_°C_where_the_cycles_give_no_growth": {"left_on_each_nm2": {"Si*": 10, "Co*": 4.6, "O*": 0.4}, "most_limiting_step": "None was found within a few cycles, but making acac* → CH3C(O)CC(CH3)O* + H* ten times faster both ways helps later. Over the last 20 of 200 more cycles the mean growth is 0.00026 with that haste, and 0.00011 without. No other step was followed so long."}}, "rev-vdW-DF2, if every adsorbate crowds every other": {"50 to 75 °C": "no growth of CoSi2, with solid C favoured", "100 to 175 °C": "no growth of CoSi2, with solid SiO2 favoured", "200 to 275 °C": "no growth of CoSi2, with solid C favoured", "300 to 600 °C": "no growth of CoSi2, with solid SiO2 favoured", "625 to 650 °C": "no growth of CoSi2"}, "rev-vdW-DF2, if a metal atom can join or leave the film with one halogen, as at a kink": {"50 to 450 °C": "no growth of CoSi2, with solid SiO2 favoured", "475 to 550 °C": "no growth of CoSi2, with solid SiO2 favoured; a dose converts or removes nearly all of the main solid within reach, so the amounts may depend on that assumed depth", "575 to 600 °C": "self-limited growth, off the film's composition, with solid SiO2 favoured; a dose converts or removes nearly all of the main solid within reach, so the amounts may depend on that assumed depth", "625 to 650 °C": "self-limited growth, off the film's composition; a dose converts or removes nearly all of the main solid within reach, so the amounts may depend on that assumed depth"}}, "one_simulated_cycle": {"about": "Cycle 100 of rev-vdW-DF2's simulation at 575 °C, on each nm². Only the largest amounts are given.", "doses": [{"dose": "Co(acac)2", "gases_given_off_less_taken_up": {"H2(g)": 1.2, "Co(acac)2(g)": -0.22, "CO(g)": 0.15, "C2H2(g)": 0.045, "CH3CCC(CH3)O(g)": 0.044, "CH3CCH(g)": 0.024, "CH2CCCCH2(g)": 0.016}, "left_after_its_purge": {"O*": 8.7, "Co*": 5.0, "C2*": 0.76}, "change_in_solids": {"Co(s)": 0.12, "CoSi(s)": -0.085, "Co2Si(s)": 0.083}}, {"dose": "SiCl4", "gases_given_off_less_taken_up": {"SiCl4(g)": -2.4, "SiCl2(g)": 2.3, "CO(g)": 0.44, "HCl(g)": 0.016}, "left_after_its_purge": {"O*": 8.2, "Co*": 5.0, "CoCl*": 5.0, "C2*": 0.56}, "change_in_solids": {"CoSi(s)": 5.0, "Co2Si(s)": -4.9, "Co(s)": -0.17}}, {"dose": "H2", "gases_given_off_less_taken_up": {"HCl(g)": 5.0, "H2(g)": -3.3, "C2H2(g)": 0.54, "H2O(g)": 0.23, "C2H4(g)": 0.016, "CO(g)": 0.0053}, "left_after_its_purge": {"O*": 8.0, "Co*": 5.0}, "change_in_solids": {"Co2Si(s)": 4.9, "CoSi(s)": -4.9, "Co(s)": 0.043}}]}, "simulated_window_up_to_400_°C": {"rev-vdW-DF2": "none", "r²SCAN+rVV10": "none", "optB88-vdW": "none", "RPBE": "none", "agreement": "No functional has one.", "rev-vdW-DF2, if every adsorbate crowds every other": "none", "rev-vdW-DF2, if a metal atom can join or leave the film with one halogen, as at a kink": "none"}}